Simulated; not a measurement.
{"film": "amorphous In–Ga–Zn oxide (In:Ga:Zn = 5:1:3)", "defect": "one H in an oxygen vacancy", "series": "Single H atoms in oxygen vacancies in amorphous In–Ga–Zn oxide (In:Ga:Zn = 5:1:3), from site to site", "method": "Plane-wave PAW DFT in our DFT code, at the one k-point (¼, ¼, ¼) and at the film's own fixed lattice. r²SCAN found the structures, with the middle of a smooth cutoff at 330 eV in the searches and then at 540 eV. HSE06, DD-PBE0 and HISS are single points at those structures, at 510 eV. DD-PBE0 has 1/ε∞ = 0.255 of exact exchange, by the film's calculated ε∞, and HISS is a double range-separated hybrid. An even number of electrons was relaxed without spin, and then tested for a lower magnetic state in r²SCAN, but in the hybrids only at saddles with a narrow gap. \"HSE06, relaxed\" is no single point, but has each structure converged again in HSE06. At each charge DFT relaxed starting structures about the site, and for a full shell that stayed there a learned potential proposed more. The lowest form at the site was taken, which needn't be the lowest in the cell. Where hops were searched, it then settled, step by step, into any lower minimum that it reaches with its electrons kept, either over less than 0.2 eV or, if that minimum is no hop away, by a way no higher than its lowest hop. Values are for the settled form unless they say otherwise. Only forms with the H on metal were searched, and a hydroxyl beside trapped electrons may lie lower. Further electrons count as the defect's if a metal within 4.2 Å of the H has a good share of them, so their trap may be a new bond beside it. Some starts at −1 moved metals or an O by 1 to 3 Å to make room for one, and how fast such a form arises is unknown. The learned potential followed up only the first round of those starts, and only where that gave a new or lower form. A formation energy has the Fermi level at the conduction edge, counts O from ½O₂ and H from ½H₂ at rest, and has Kumagai and Oba's correction for a charge's images. A level (q/q′) is the Fermi level at which those charges tie. Levels are counted from the same method's conduction edge in the perfect cell, with its atoms at rest, so a negative one is in the gap and a positive one in the band. That edge is at Γ, from a 2×2×2 mesh. Electrons that spread over more than a quarter of the atoms are the band's, and give no value. Atoms' shares and charges, lengths and harmonic wavenumbers are r²SCAN's. A free energy adds the ideal gas and three modes for each atom that comes or goes, and no other change in the film's vibrations or edges. To see whether the glass itself had relaxed, each full shell's form was undone, with any missing O put back in the best of up to 25 holes. A form one hop away wasn't, and may include such a gain. It's the end of one of the lowest few hops, and others may end lower. In, Ga and Zn count as bonded to O within 2.65, 2.35 and 2.5 Å, and to H within 2.45, 2.2 and 2.25. A bond to O is broken or made if it passes that by 0.15 Å on both sides. Coordinates are in Å from the O, the vacant site, the H or the middle of two H.", "film's_making": "The film is modelled by 6 cubic, periodic and stoichiometric cells of 168 atoms, with no surface and no hydrogen of their own. A learned potential cooled each from a melt, at 10 K/ps from 1,900 to 700 K, at no pressure. 2 more of this film's cells were dropped for beginning to crystallise. r²SCAN relaxed the cells to zero pressure, though a cube keeps a shear stress of about 1 GPa, and aged them: it put a vacancy (neutral, and +2) or a proton at each O, or a hydride beside each metal atom, relaxed, undid that and relaxed again, and kept any form that was over 0.04 eV lower with no O–O or metal–metal bond. A wider search can still find lower ones. A sputtered or ALD film isn't made so, and its structure may differ.", "known_errors": "At 34 sites r²SCAN's search was repeated with twice the effort and another seed. Of their 60 forms, 49 kept their energy within 0.05 eV. Seven came out lower, by up to 0.4 eV (about 30% of r²SCAN's gap), and four higher, by up to 0.75. Forms in five compositions were relaxed again in cells eight times as large, in r²SCAN at the lower cutoff and with no new search. Some bare vacancies then gave their electrons to the band, and fell by 0.4 to 1.5 eV (30% of r²SCAN's gap or more), so the small cell can hold forms that a film wouldn't. They were all three neutral ones whose filled level lay within 0.3 eV of the conduction edge, three of 13 from there to 0.7, and seven of nine at +1 within 0.6, but none of 13 deeper forms. With electrons kept at the defect, 39 levels moved by 0.05 eV (root mean square; 4% of that gap), and 81 formation energies by 0.06, but 20 others, in which more than five atoms move over 0.5 Å, by 0.18 (15%). At the same structures, 16 r²SCAN levels differed in VASP by 0.04 eV, and 40 formation energies by 0.07 (root mean squares; 3 and 5% of the gap). From each method's conduction edge, 29 levels lay on average 0.57 eV higher in r²SCAN than in the RPA with G₀W₀'s edge, and 0.40 higher in HSE06 (19 and 14% of G₀W₀'s gap). DD-PBE0's and HISS's differed from the RPA's by 2 and 5% of it (root mean squares), though their gaps are 17% wider. Those tests were made before starts that rearrange the film were added at −1. With about twice the starts, that form's energy then stayed within 0.05 eV at 11 of 16 sites, fell at two, by up to 0.7 eV (about half of r²SCAN's gap), and rose at three, by up to 0.5. In cells eight times as large, 20 forms with two electrons trapped beside one H were relaxed again too. Five of the nine whose filled level lay over r²SCAN's conduction edge or within 0.3 eV of it gave them to the band, but none of 11 deeper ones. With their electrons kept, their levels moved by 0.05 eV (root mean square; 3% of r²SCAN's gap). ", "lab_check": "We found no measured thermodynamic level or formation energy of this defect in an amorphous film, so those and their trends with composition are unchecked. In crystalline ZnO, r²SCAN makes H on an O site a shallow donor, as is observed. Five of hydrogen's harmonic wavenumbers in crystalline ZnO and In₂O₃ were 5.3% from measured ones in r²SCAN (root mean square, with the stretches' anharmonicity taken out), which just misses our bar of 5%. This defect's two were 8% low and 5% high. HSE06's gap of amorphous InGaZnO₄ is 21% under measured ones, and DD-PBE0's and HISS's are 8 to 9% over.", "cell": {"atoms": "In40 Ga8 Zn24 O96", "side_Å": 12.97, "film's_density_g/cm³": 6.31}, "site": "cell 5, site 89 (In2Zn2), an O that was chosen at random, apart from its cell's others", "that_O_in_the_perfect_film": {"its_metals_(and_how_many_O_each_has)": "Zn at 1.91 Å (4 O), Zn at 1.98 Å (4 O), In at 2.16 Å (5 O), In at 2.23 Å (6 O)", "Bader_charge_e": -1.29, "electron's_potential_energy_over_the_mean_at_O_eV": -0.59, "atoms_within_3.5_Å_xyz": "O 0.00 0.00 0.00; Zn -0.09 1.68 -0.90; Zn -0.98 -1.50 -0.85; In -0.49 -0.15 2.10; In 1.82 -1.28 0.22; O 0.17 -2.70 0.24; O 1.48 -0.94 2.38; O 1.93 1.62 1.77; O -2.17 -1.47 1.80; O -1.93 1.44 2.15; O 3.20 0.25 -0.42; O 0.06 1.52 -2.86; O -1.75 2.68 -0.66; O 1.52 2.79 -0.95; Ga 2.73 1.95 0.17; O -0.62 -2.12 -2.68"}, "cell's_gap_eV": {"r²SCAN": 0.99, "HSE06": 2.06, "DD-PBE0": 2.79, "HISS": 2.96, "HSE06, relaxed": 2.12}, "calculated_static_permittivity_in_the_correction": 14.3, "charges": [{"charge": "+1", "starting_structures": "28", "hydrogen_is": "H on metal", "hydrogen": [{"nearest_O_Å": 2.48, "its_metals": "Zn at 1.63 Å (3 O), Zn at 1.73 Å (3 O)", "Bader_charge_e": -0.45}], "from_the_chosen_site_Å": 0.88, "film's_change": {"furthest_move": "O by 1.01 Å", "move_over_0.5_Å": "4 O", "bonds_broken": "1 In–O and 2 Zn–O", "bonds_made": "2 In–O and 1 Zn–O"}, "atoms_within_3.5_Å_xyz": "H 0.00 0.00 0.00; Zn 0.72 1.28 -0.70; Zn -0.40 -1.52 -0.71; O 0.62 -2.28 0.77; In 0.25 -0.70 2.43; O -0.92 2.44 -0.41; Ga -1.92 1.58 0.92; O -0.93 1.09 2.42; O 0.82 1.22 -2.65; O 3.02 0.04 -0.41; O -2.29 -1.98 -0.83; In 2.64 -1.73 0.55; O -3.17 0.37 0.25; O -1.58 -1.76 2.27; Zn -1.35 1.90 -2.32; O 0.12 -2.43 -2.35; O -1.64 -0.08 -2.98; O 2.19 2.57 -0.69", "H's_wavenumbers_cm⁻¹": [1636, 883, 594], "formation_energy_eV": {"r²SCAN": 3.29, "HSE06": 3.35, "DD-PBE0": 3.68, "HISS": 4.02, "HSE06, relaxed": 3.41}, "of_which_the_images'_correction_in_r²SCAN_eV": 0.07, "a_lower_form_one_hop_away": {"hop": "from H on metal to a hydroxyl", "barrier_in_r²SCAN_eV": 1.23, "formation_energy_eV": {"r²SCAN": 2.99, "HSE06": 2.89, "DD-PBE0": 3.24, "HISS": 3.72, "HSE06, relaxed": 2.96}}, "to_add_for_a_free_energy_eV": {"for its O, against 0.2 bar of O₂": {"100 °C": -0.39}, "for its H, against 0.05 bar of H₂": {"100 °C": 0.31}, "note": "Those two gases can't be in equilibrium together. In H₂, water sets a far lower potential for O, which wasn't calculated."}}, {"charge": "0", "starting_structures": "3, of which 3 gave electrons to the conduction band", "no_form": "r²SCAN found none here, and the hybrids weren't tried."}, {"charge": "−1", "starting_structures": "74, of which 52 gave electrons to the conduction band, 2 trapped their charge elsewhere in the film and 1 went to another place or bonding", "hydrogen_is": "H on metal", "hydrogen": [{"nearest_O_Å": 2.535, "its_metals": "Zn at 1.65 Å (3 O), Zn at 1.70 Å (4 O)", "Bader_charge_e": -0.48}], "trapped_electrons": {"of_the_highest_filled_level": "In with 4 O has 26% (and gains 0.92 e), Zn with 3 O has 9% (and gains 0.26 e)", "closest_of_those_metals": "In–Zn at 2.92 Å, against 3.01 in the perfect film"}, "from_the_chosen_site_Å": 1.39, "film's_change": {"furthest_move": "O by 3.19 Å", "move_over_0.5_Å": "4 O", "bonds_broken": "6 In–O and 1 Zn–O", "bonds_made": "5 In–O and 2 Zn–O"}, "atoms_within_3.5_Å_xyz": "H 0.00 0.00 0.00; Zn 0.04 -1.64 -0.09; Zn 1.00 1.38 -0.05; O -0.69 2.44 0.05; Ga -1.81 1.54 1.25; O 1.15 1.17 -2.15; O -0.63 -1.90 1.88; O 1.71 1.27 1.82; Zn -0.94 1.82 -1.93; In 0.74 -0.39 2.77; O -1.89 -2.12 -0.57; O -2.89 0.24 0.50; O -1.27 -0.12 -2.70; Zn -2.63 -0.42 -1.37; O 0.56 -2.48 -1.86; O -1.04 0.91 2.87; In 0.72 -0.64 -3.11; In 2.81 -1.79 0.79", "H's_wavenumbers_cm⁻¹": [1740, 762, 589], "trapped_electrons'_Kohn–Sham_level_eV": {"r²SCAN": -0.01, "HSE06": -0.54, "DD-PBE0": -1.22, "HISS": -1.0, "HSE06, relaxed": -0.65}, "formation_energy_eV": {"r²SCAN": 5.07, "HSE06": 4.72, "DD-PBE0": 4.42, "HISS": 4.8, "HSE06, relaxed": 4.64}, "of_which_the_images'_correction_in_r²SCAN_eV": 0.08, "to_add_for_a_free_energy_eV": {"for its O, against 0.2 bar of O₂": {"100 °C": -0.39}, "for its H, against 0.05 bar of H₂": {"100 °C": 0.31}, "note": "Those two gases can't be in equilibrium together. In H₂, water sets a far lower potential for O, which wasn't calculated."}}], "level_(+1/−1)_from_the_conduction_edge_eV": {"r²SCAN": 0.89, "HSE06": 0.68, "DD-PBE0": 0.37, "HISS": 0.39, "HSE06, relaxed": 0.62}, "that_level_with_the_lower_forms_one_hop_away_eV": {"r²SCAN": 1.04, "HSE06": 0.91, "DD-PBE0": 0.59, "HISS": 0.54, "HSE06, relaxed": 0.84}, "stable_charge_at_the_conduction_edge,_before_any_hop": {"r²SCAN": "+1", "HSE06": "+1", "DD-PBE0": "+1", "HISS": "+1", "HSE06, relaxed": "+1"}, "those_methods_agree_on_it": true, "formation_energy_of_this_site's_vacancy_with_no_H,_before_any_settling_elsewhere,_by_charge_eV": {"+2": {"r²SCAN": 2.82, "HSE06": 3.11, "DD-PBE0": 3.78, "HISS": 4.31, "HSE06, relaxed": 3.23}, "0": {"r²SCAN": 3.96, "HSE06": 3.77, "DD-PBE0": 3.8, "HISS": 4.27}}, "energy_of_filling_it_from_H₂,_for_each_H,_with_electrons_at_the_conduction_edge_eV": {"from charge 0 to +1": {"r²SCAN": -0.67, "HSE06": -0.42, "DD-PBE0": -0.12, "HISS": -0.25}, "from charge +2 to +1": {"r²SCAN": 0.47, "HSE06": 0.23, "DD-PBE0": -0.1, "HISS": -0.29, "HSE06, relaxed": 0.18}}, "notes": ["At charge −1, in r²SCAN, the highest filled level lies over the conduction edge or within 0.3 eV of it, so in a larger cell the band may take its electrons."], "note_on_the_runs": "A run of rough relaxations has up to four, with the time of all and the steps of the longest.", "run_times": ["rough r²SCAN relaxations of a search, in our DFT code, 20 runs (168 atoms): 63 to 797 s each on 8 vCPUs (AMD EPYC).", "relaxations with a learned potential, and not DFT, 2 runs (168 atoms): 6 to 8 s each on one shared H100.", "rough r²SCAN relaxations of a search, in our DFT code, 26 runs (168 atoms): 152 to 1,455 s each on 4 vCPUs (AMD EPYC, Intel Xeon).", "r²SCAN relaxation and single point, in our DFT code, 3 runs (168 atoms): 174 to 267 s each on 8 vCPUs (AMD EPYC).", "single points in HSE06, DD-PBE0, HISS, with the search for lower states, in our DFT code, 2 runs (168 atoms): 40 to 54 s each on one H200.", "HSE06 relaxation and single point, in our DFT code, 2 runs (168 atoms): 24 to 27 s each on one H200.", "r²SCAN force constants by finite differences, in our DFT code, 3 runs (168 atoms): 173 to 283 s each on 8 vCPUs (AMD EPYC).", "single points in HSE06, DD-PBE0, HISS, with the search for lower states, in our DFT code (168 atoms): 43 s on one H100.", "HSE06 relaxation and single point, in our DFT code (168 atoms): 30 s on one H100.", "the molecule O₂ in each method, in our DFT code (2 atoms): 43 s on one H200.", "the molecule H₂ in each method, in our DFT code (2 atoms): 44 s on one H200.", "single points in r²SCAN, HSE06, DD-PBE0, HISS, with the search for lower states, in our DFT code (168 atoms): 136 s on one H200.", "single points in HSE06, with the search for lower states, in our DFT code (168 atoms): 36 s on one H200."]}